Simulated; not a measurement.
{"material": "amorphous Ge₀.₆Sc₀.₄O₁.₈ on GaN", "family": "amorphous insulators on GaN and silicon carbide", "design": {"channel": "GaN", "host": "Ge", "guest": "Sc", "share": 0.4, "nitrogen": 0}, "what": "one cell of amorphous Ge₀.₆Sc₀.₄O₁.₈", "formula": "Sc16Ge24O72", "method": "Quenched from the melt with the learned potential PET-MAD, which also gave the vibrations, and relaxed with its cell in r²SCAN (our DFT code). The gap with vibrations is from one snapshot, so its difference from the gap at rest is noisy. A gap is at Γ. It passes over one filled level for every 20 anions, and up to as many empty ones that are spread over fewer than ten atoms. The optical permittivity is from r²SCAN in VASP.", "check_against_measurements": {"summary": "Barriers for holes were compared with 18 photoemission values from three groups, mostly of simple oxides on GaN. A change of insulator within one group's values was 0.63 eV off, against 1.03 eV for predicting no change, but among the metal oxides alone it was hardly better than predicting no change. Barriers for electrons failed the same check (1.6 eV off, no better than no change), and oxynitrides, the interface's own dipole and the other properties are unchecked.", "properties": {"barrier for holes": {"bar": "missed, with an error in a change of 0.63 eV, where 0.5 was allowed and predicting no change gives 1.03", "least_change_taken_as_resolved": "0.65 eV"}}, "failed": {"barrier for electrons": "an error in a change of 1.63 eV, against a bar of 0.50 and 1.60 for predicting no change"}}, "known_limit": "Against 12 measured cases on GaN and SiC, ten of this method's conduction edges were within about 0.8 eV, as often high as low. MgO's was about 3 eV too low, and that of an oxide of Al and Ti 1.5 eV too high. So a change in the barrier for electrons between insulators was no better than predicting none.", "caveats": ["By our own rule, a cell is partly crystallised if its cations' strongest Bragg peak is over half a perfect crystal's. Glassy ones have 0.15 to 0.4 of it, and some lie between.", "The hybrid's gaps of these glasses can miss those of real films by about 2 eV either way. Silica's is 9.9 eV against a measured 8.9 (Afanas'ev and Stesmans, 2000), and MgO's barriers on GaN are 2.3 eV for holes and 0.1 for electrons, against a measured 1.2 and 2.8 (Supardan and colleagues, 2019)."], "quench_ps": 15.0, "partly_crystallised": false, "density_g_cm3": 3.703, "optical_permittivity_zz": 3.131, "gap_ev": {"r2scan": 4.033, "hse06": 5.148, "dielectric_dependent_pbe0": 6.588, "dielectric_dependent_pbe0_with_vibrations": 6.49}, "cations": {"Ge": {"anions_around": 4.25, "median_bond_angstrom": 1.767}, "Sc": {"anions_around": 5.75, "median_bond_angstrom": 2.131}}, "largest_force_left_ev_angstrom": 0.016, "structure_from_learned_potential": {"lattice_angstrom": [[11.822, 0.0, 0.0], [0.0, 11.822, 0.0], [0.0, 0.0, 11.822]], "sites_fractional": [["Sc", 0.14, 0.0582, 0.5816], ["Ge", 0.9072, 0.0712, 0.4304], ["O", 0.6758, 0.8746, 0.2989], ["Sc", 0.7098, 0.8375, 0.4669], ["O", 0.8298, 0.4095, 0.0046], ["O", 0.4081, 0.4151, 0.897], ["Sc", 0.7074, 0.7827, 0.7681], ["Sc", 0.9266, 0.1547, 0.6967], ["Sc", 0.5296, 0.5985, 0.5627], ["O", 0.2528, 0.9873, 0.6912], ["Ge", 0.0574, 0.4502, 0.2882], ["O", 0.1582, 0.878, 0.5326], ["O", 0.317, 0.7104, 0.319], ["O", 0.6495, 0.4459, 0.8395], ["O", 0.0178, 0.4542, 0.8601], ["O", 0.9381, 0.2085, 0.9466], ["O", 0.0074, 0.7111, 0.4853], ["O", 0.0603, 0.0545, 0.4156], ["O", 0.1896, 0.4356, 0.5518], ["Sc", 0.3434, 0.5241, 0.2966], ["O", 0.6954, 0.2172, 0.9488], ["O", 0.8558, 0.0386, 0.0426], ["O", 0.395, 0.8224, 0.6285], ["Sc", 0.8399, 0.4927, 0.1536], ["O", 0.3129, 0.8283, 0.0992], ["Sc", 0.219, 0.7517, 0.9226], ["O", 0.2194, 0.9001, 0.3082], ["O", 0.6506, 0.0642, 0.2013], ["O", 0.3927, 0.5387, 0.4688], ["O", 0.9955, 0.0003, 0.643], ["O", 0.3489, 0.503, 0.1306], ["Ge", 0.7573, 0.75, 0.058], ["Sc", 0.6948, 0.1954, 0.2997], ["Ge", 0.2448, 0.8206, 0.6429], ["O", 0.8305, 0.3176, 0.7797], ["O", 0.8202, 0.0668, 0.7972], ["Ge", 0.3624, 0.83, 0.2434], ["Ge", 0.9302, 0.4295, 0.7473], ["O", 0.537, 0.5267, 0.2873], ["Ge", 0.2076, 0.2742, 0.3908], ["Ge", 0.7416, 0.3503, 0.9019], ["Sc", 0.006, 0.3579, 0.9942], ["O", 0.5922, 0.7084, 0.4574], ["O", 0.2526, 0.5921, 0.8975], ["O", 0.9488, 0.6031, 0.0915], ["O", 0.031, 0.7386, 0.2738], ["Ge", 0.5716, 0.9276, 0.1844], ["O", 0.3197, 0.3412, 0.3254], ["O", 0.1365, 0.2364, 0.0296], ["Sc", 0.8035, 0.9702, 0.1915], ["Ge", 0.3663, 0.9516, 0.0351], ["O", 0.224, 0.3706, 0.7685], ["O", 0.1045, 0.1811, 0.7065], ["O", 0.3776, 0.271, 0.0806], ["Ge", 0.9293, 0.668, 0.3687], ["Ge", 0.5322, 0.091, 0.5024], ["O", 0.2847, 0.0668, 0.091], ["Ge", 0.3062, 0.4852, 0.8159], ["Ge", 0.284, 0.5451, 0.5674], ["O", 0.3083, 0.1475, 0.8714], ["Ge", 0.4984, 0.929, 0.6551], ["O", 0.5063, 0.9784, 0.048], ["O", 0.567, 0.4164, 0.0727], ["O", 0.6272, 0.4657, 0.5881], ["O", 0.2292, 0.6827, 0.5554], ["O", 0.7346, 0.3745, 0.2422], ["O", 0.8697, 0.9272, 0.4477], ["O", 0.7899, 0.7022, 0.3719], ["O", 0.7683, 0.7311, 0.9157], ["O", 0.1684, 0.5422, 0.3158], ["Ge", 0.8109, 0.1232, 0.9298], ["Ge", 0.1483, 0.3187, 0.6489], ["O", 0.5748, 0.94, 0.5198], ["O", 0.7211, 0.6331, 0.1456], ["O", 0.043, 0.0142, 0.1823], ["O", 0.0011, 0.3998, 0.1604], ["O", 0.9293, 0.5241, 0.326], ["Ge", 0.1393, 0.0241, 0.2895], ["O", 0.3161, 0.9136, 0.8987], ["Ge", 0.0029, 0.7328, 0.123], ["Ge", 0.4213, 0.4142, 0.0427], ["O", 0.6834, 0.8763, 0.0856], ["Ge", 0.6901, 0.5128, 0.7115], ["O", 0.1735, 0.7825, 0.7641], ["Ge", 0.232, 0.0244, 0.8315], ["O", 0.8788, 0.8171, 0.1262], ["O", 0.0982, 0.7809, 0.0284], ["O", 0.4331, 0.9675, 0.257], ["O", 0.1052, 0.0137, 0.9007], ["Sc", 0.0322, 0.0847, 0.0285], ["O", 0.6219, 0.6468, 0.7126], ["O", 0.4195, 0.1291, 0.419], ["Sc", 0.4003, 0.1721, 0.2626], ["O", 0.0008, 0.3587, 0.6387], ["O", 0.2042, 0.2228, 0.5307], ["O", 0.8868, 0.1679, 0.535], ["O", 0.0713, 0.3247, 0.3659], ["Sc", 0.6239, 0.6844, 0.29], ["O", 0.6538, 0.1543, 0.4542], ["O", 0.223, 0.1495, 0.2975], ["Ge", 0.5914, 0.4066, 0.2205], ["O", 0.4745, 0.0772, 0.6425], ["O", 0.5058, 0.7789, 0.2052], ["Ge", 0.2747, 0.1936, 0.0081], ["O", 0.37, 0.5442, 0.6913], ["O", 0.5381, 0.2734, 0.2625], ["O", 0.8481, 0.1072, 0.2998], ["Sc", 0.9522, 0.852, 0.5824], ["O", 0.7968, 0.8107, 0.6259], ["O", 0.5809, 0.8882, 0.7655], ["Sc", 0.1668, 0.7523, 0.4009], ["O", 0.8387, 0.5389, 0.706]]}, "structure_after_r2scan": {"lattice_angstrom": [[12.194, -0.239, -0.022], [-0.239, 11.245, -0.338], [-0.022, -0.338, 11.835]], "sites_fractional": [["Sc", 0.1361, 0.0557, 0.5841], ["Ge", 0.908, 0.0736, 0.4413], ["O", 0.671, 0.8718, 0.3042], ["Sc", 0.7062, 0.8413, 0.472], ["O", 0.8332, 0.3693, 0.9993], ["O", 0.4138, 0.4663, 0.8911], ["Sc", 0.7185, 0.8097, 0.7794], ["Sc", 0.9313, 0.1188, 0.7233], ["Sc", 0.5405, 0.5986, 0.572], ["O", 0.2615, 0.0052, 0.6854], ["Ge", 0.0584, 0.4467, 0.2768], ["O", 0.1771, 0.886, 0.5192], ["O", 0.3206, 0.7188, 0.3221], ["O", 0.6621, 0.4244, 0.8367], ["O", 0.0139, 0.4302, 0.8634], ["O", 0.9395, 0.1555, 0.9102], ["O", 0.0059, 0.7052, 0.4765], ["O", 0.0533, 0.0486, 0.4218], ["O", 0.208, 0.4289, 0.533], ["Sc", 0.3503, 0.5333, 0.2946], ["O", 0.6999, 0.1797, 0.9208], ["O", 0.8539, 0.03, 0.0569], ["O", 0.3998, 0.83, 0.6248], ["Sc", 0.8407, 0.4786, 0.1426], ["O", 0.3111, 0.843, 0.0913], ["Sc", 0.2027, 0.7856, 0.919], ["O", 0.2122, 0.8973, 0.2946], ["O", 0.6589, 0.0638, 0.2098], ["O", 0.405, 0.5506, 0.4684], ["O", 0.0058, 0.9758, 0.657], ["O", 0.3704, 0.5611, 0.1329], ["Ge", 0.755, 0.7381, 0.0569], ["Sc", 0.6935, 0.2058, 0.3114], ["Ge", 0.254, 0.8288, 0.631], ["O", 0.8406, 0.2931, 0.7642], ["O", 0.8114, 0.9858, 0.8085], ["Ge", 0.361, 0.833, 0.2357], ["Ge", 0.9327, 0.4223, 0.7433], ["O", 0.5334, 0.52, 0.2832], ["Ge", 0.2086, 0.2959, 0.4056], ["Ge", 0.7496, 0.3204, 0.8831], ["Sc", 0.0006, 0.3223, 0.9848], ["O", 0.5989, 0.7018, 0.4571], ["O", 0.2388, 0.6179, 0.9006], ["O", 0.9413, 0.5999, 0.0763], ["O", 0.0258, 0.7398, 0.268], ["Ge", 0.5734, 0.9255, 0.1859], ["O", 0.3224, 0.349, 0.3318], ["O", 0.1159, 0.1963, 0.0339], ["Sc", 0.7999, 0.9679, 0.2081], ["Ge", 0.3816, 0.9682, 0.0353], ["O", 0.2267, 0.3881, 0.7609], ["O", 0.089, 0.1914, 0.7103], ["O", 0.3023, 0.3459, 0.0678], ["Ge", 0.924, 0.6668, 0.3585], ["Ge", 0.5374, 0.1076, 0.5207], ["O", 0.3219, 0.1003, 0.0984], ["Ge", 0.3029, 0.5145, 0.8144], ["Ge", 0.2955, 0.5529, 0.5598], ["O", 0.2964, 0.173, 0.8776], ["Ge", 0.5049, 0.938, 0.6639], ["O", 0.519, 0.9763, 0.0513], ["O", 0.5374, 0.3937, 0.0658], ["O", 0.6293, 0.4587, 0.5926], ["O", 0.2266, 0.6832, 0.5446], ["O", 0.7209, 0.3728, 0.2268], ["O", 0.8669, 0.9213, 0.4482], ["O", 0.7887, 0.6958, 0.3663], ["O", 0.7744, 0.7289, 0.9148], ["O", 0.1679, 0.5488, 0.3064], ["Ge", 0.8063, 0.079, 0.9301], ["Ge", 0.1429, 0.327, 0.6491], ["O", 0.58, 0.9508, 0.53], ["O", 0.718, 0.6158, 0.1384], ["O", 0.0372, 0.015, 0.1885], ["O", 0.0025, 0.39, 0.1469], ["O", 0.9291, 0.515, 0.3111], ["Ge", 0.1329, 0.0241, 0.2952], ["O", 0.3384, 0.9309, 0.8939], ["Ge", 0.9937, 0.7381, 0.1191], ["Ge", 0.4087, 0.4523, 0.0362], ["O", 0.6818, 0.8661, 0.0908], ["Ge", 0.6945, 0.5103, 0.718], ["O", 0.1892, 0.7916, 0.754], ["Ge", 0.2475, 0.0313, 0.8289], ["O", 0.869, 0.8117, 0.1384], ["O", 0.0731, 0.8169, 0.028], ["O", 0.4346, 0.9767, 0.2582], ["O", 0.1319, 0.9821, 0.8994], ["Sc", 0.0288, 0.0303, 0.023], ["O", 0.6329, 0.6494, 0.7249], ["O", 0.4212, 0.1343, 0.4455], ["Sc", 0.3942, 0.1632, 0.2896], ["O", 0.0183, 0.4002, 0.6279], ["O", 0.1933, 0.2217, 0.5346], ["O", 0.8928, 0.1554, 0.565], ["O", 0.0757, 0.324, 0.3579], ["Sc", 0.6239, 0.6808, 0.2859], ["O", 0.6515, 0.1773, 0.4665], ["O", 0.2228, 0.1499, 0.3138], ["Ge", 0.5794, 0.3944, 0.2077], ["O", 0.4917, 0.0951, 0.6638], ["O", 0.5002, 0.7779, 0.2028], ["Ge", 0.2572, 0.2075, 0.0175], ["O", 0.3677, 0.5679, 0.6901], ["O", 0.5332, 0.2599, 0.2635], ["O", 0.8442, 0.1174, 0.3196], ["Sc", 0.9388, 0.8346, 0.5794], ["O", 0.7879, 0.8067, 0.6233], ["O", 0.5801, 0.89, 0.7712], ["Sc", 0.1661, 0.7464, 0.3887], ["O", 0.8402, 0.5325, 0.7165]]}, "run_times": ["r²SCAN and HSE06 on the channel's crystal in our DFT code (4 atoms): 11 s on 16 vCPUs (Intel Xeon).", "melt, quench and vibrations of the glass with PET-MAD, 6 runs (112 atoms): 1,187 to 1,273 s each on 4 vCPUs (Intel Xeon).", "r²SCAN relaxation of the glass in our DFT code, 6 runs (112 atoms): 120 to 561 s each on 16 vCPUs (AMD EPYC).", "levels of the glass in our DFT code, once with HSE06 and twice with dielectric-dependent PBE0, 6 runs (112 atoms): 342 to 912 s each on 16 vCPUs (AMD EPYC, Intel Xeon).", "melt and quench of the insulator on the channel with PET-MAD, 10 runs (289 atoms): 806 to 1,917 s each on 16 vCPUs (AMD EPYC, Intel Xeon).", "r²SCAN relaxation of the stack in our DFT code, 10 runs (379 atoms): 399 to 1,621 s each on 16 vCPUs (AMD EPYC, Intel Xeon)."]}